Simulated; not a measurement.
{"material": "amorphous SiO₂/largely crystalline HfO₂ with an oxide layer of 75% Sn and 25% La", "family": "dipole layers between amorphous silica and largely crystalline hafnia", "design": {"dopant": "Sn", "codopant": "La", "share": 25}, "added_cations_1e14_per_cm2": {"La": 1.81, "Sn": 5.44}, "method": "Learned potentials made this structure. NEP89 quenched the two films, and PET-MAD relaxed them, and then, with every mass set to 25 u, melted the middle of the stack at 5000 K, held it at 3200 K for 4.5 ps, cooled it to 1400 K in 9 ps and then to 100 K, and relaxed it. r²SCAN at 500 eV (PAW, Γ point, dipole correction) then relaxed it for up to 12 steps, towards 0.12 eV/Å. Atoms tagged 0 stayed where the potentials put them, and those tagged 2 moved as one body. The undoped stacks' and crystalline oxides' values were calculated beforehand in the DFT code, with the same PAW files. A threshold shift is the vacuum step of a blank, which is the same stack with a layer of HfO₂, less this stack's.", "check_against_measurements": "This method missed its check: for six elements, differences between mean shifts were 0.32 V off, where 0.25 was allowed and predicting no change gives 0.44. That supports a large change's direction, and not its size. The other quantities are unchecked. No measured shift was compared for Sn.", "limits": "There is no silicon channel, gate metal or fixed charge, and the layer was put at the interface by hand. The potentials have no explicit long-range electrostatics. PET-MAD's energies favour large dipoles more than r²SCAN's do, so it probably exaggerates differences between layers. The slab's free faces can set its gap. The melt's height is fixed by an assumed volume for each oxide, which the added thickness mostly repeats.", "note": "This is one small glass. Its step scatters from glass to glass by 0.6 to 1.2 V, depending on the layer, so only the mean of many is a prediction. A state's shares are as the DFT code divides it among the atoms, and another division would give other shares.", "zero_of_the_shifts": "The blank only adds HfO₂ to HfO₂, which should shift nothing, yet its vacuum step lies 0.26 ± 0.05 V from that of the stack with no layer, for an unknown cause. So the zero of these shifts is unsure by about that much, and those from the blank were mostly more negative than the measured ones. This layer's mean shift is negative from the blank and positive from the stack with no layer, so the calculation doesn't show which way it moves a threshold.", "threshold_shift_of_all_cells_V": {"mean": -0.218, "standard_error": 0.074, "cells": 124, "mean_from_the_stack_with_no_layer": 0.048}, "r2SCAN": {"vacuum_step_hafnia_less_silica_eV": -2.174, "slab_gap_eV": 0.909, "highest_filled_state_shares": {"Si": 0.03, "O": 0.95, "Hf": 0.01, "La": 0.0, "Sn": 0.0}, "lowest_empty_state_shares": {"Si": 0.0, "O": 0.57, "Hf": 0.05, "La": 0.0, "Sn": 0.38}, "threshold_shift_V": 0.694, "largest_force_left_eV_per_angstrom": 0.088, "dopants": {"La": {"effective_coordination_number": 4.69, "oxygen_bond_angstrom": 2.424, "share_of_its_oxygens_on_Si": 0.0, "share_of_its_oxygens_on_Hf": 1.0}, "Sn": {"effective_coordination_number": 4.38, "oxygen_bond_angstrom": 2.006, "share_of_its_oxygens_on_Si": 0.33, "share_of_its_oxygens_on_Hf": 0.71}}, "Si_O_Si_bridges": 42, "oxygens_on_one_Si": 12, "O_O_bonds": 0}, "structure_from_the_learned_potentials": {"cell_angstrom": [10.5, 10.5, 29.0], "elements": "Si O Si O O O O O O Si O O Si O O O Si O O O Si O O O Si O O O O O Si O Si Si Si Si Si Si O O O O O Si Si O O O Si O O Si O Si Si O O Si O Si O O O O Si O O O O O Si O O Hf O O O O O O O O Hf Hf O Hf O O Hf O O O O O O O O O Hf Hf Hf Hf Hf Hf Hf O Hf O O O O O Hf Hf Hf Hf O O O Hf O O O Hf O O O Hf O O O O O Hf Hf O O O O Hf O Hf O O O La Sn O O Sn Sn O La O O Sn O O O O Sn Sn O O O O O", "tags": "00101001100001000111111100000101000011100011011011010110011001000110111021122122111211212121211222121211122111121121221122221122221212211212122111111111111111111111111", "positions_angstrom": [[4.132, 8.754, 5.772], [2.688, 8.373, 5.07], [9.532, 9.01, 11.743], [7.721, 10.191, 6.133], [7.198, 5.802, 11.99], [3.812, 10.216, 6.379], [1.936, 1.716, 5.89], [3.819, 0.825, 10.602], [0.199, 9.279, 12.866], [5.612, 3.394, 6.483], [0.353, 2.418, 7.98], [10.269, 0.332, 6.486], [8.254, 7.881, 8.307], [9.758, 3.118, 10.042], [8.756, 3.938, 7.742], [3.432, 5.638, 8.19], [9.342, 2.672, 8.573], [4.108, 7.65, 14.698], [0.771, 6.324, 12.235], [5.313, 3.628, 10.766], [3.61, 7.198, 11.594], [0.873, 3.376, 12.275], [7.216, 4.818, 9.574], [1.291, 6.217, 9.61], [0.407, 1.832, 6.441], [3.043, 1.366, 8.159], [9.001, 9.326, 8.29], [4.945, 4.82, 6.06], [0.233, 7.231, 5.391], [10.342, 8.192, 10.558], [9.237, 6.753, 5.83], [3.43, 7.582, 9.996], [8.638, 3.799, 6.115], [2.546, 6.866, 8.815], [3.883, 5.871, 6.635], [1.753, 7.31, 5.917], [0.218, 6.616, 10.738], [3.836, 3.929, 11.349], [7.301, 2.158, 10.146], [9.83, 2.774, 5.614], [2.514, 5.866, 5.74], [5.71, 3.415, 8.088], [1.221, 1.437, 10.491], [0.097, 2.411, 11.235], [7.04, 8.724, 5.914], [8.381, 2.246, 17.61], [9.288, 1.87, 12.074], [8.46, 1.379, 8.095], [6.391, 3.452, 9.598], [8.637, 10.24, 11.075], [4.424, 7.41, 6.66], [7.849, 5.934, 10.544], [5.634, 8.903, 5.109], [5.044, 8.528, 13.703], [7.941, 1.208, 11.402], [9.16, 6.843, 7.453], [8.917, 5.226, 5.402], [2.716, 1.72, 9.779], [7.748, 7.354, 9.734], [3.354, 1.25, 6.591], [6.888, 8.104, 7.435], [9.443, 5.654, 10.604], [7.098, 3.296, 5.818], [4.581, 2.198, 6.079], [8.854, 0.055, 7.245], [1.372, 7.447, 14.813], [3.571, 5.517, 11.686], [1.863, 7.658, 7.537], [6.423, 5.809, 14.891], [5.008, 7.771, 12.228], [1.491, 8.593, 13.625], [8.114, 7.74, 5.167], [9.071, 1.579, 23.876], [2.336, 3.206, 16.192], [2.24, 3.458, 18.125], [6.262, 1.577, 23.926], [9.072, 5.081, 23.874], [9.554, 6.755, 18.802], [1.332, 3.328, 22.114], [3.827, 8.578, 23.877], [6.074, 2.988, 15.829], [2.022, 9.934, 14.393], [7.579, 6.877, 19.169], [10.366, 10.326, 23.503], [8.224, 0.596, 15.685], [5.782, 4.872, 16.371], [3.822, 1.584, 23.872], [9.185, 5.304, 14.252], [7.699, 1.578, 22.403], [5.821, 10.12, 16.458], [3.863, 6.827, 21.917], [7.378, 5.098, 17.742], [9.078, 8.58, 23.877], [7.926, 1.627, 20.304], [7.277, 5.125, 20.264], [3.819, 5.081, 23.878], [6.261, 5.077, 23.927], [3.857, 3.335, 21.917], [7.757, 6.696, 13.698], [5.116, 6.828, 23.503], [0.896, 7.127, 19.596], [2.451, 5.079, 22.401], [7.969, 3.427, 19.242], [5.214, 8.89, 18.138], [6.624, 1.501, 16.89], [6.582, 3.328, 22.114], [10.369, 6.828, 23.498], [3.496, 8.609, 16.99], [7.935, 8.553, 20.296], [6.582, 8.479, 14.266], [3.71, 4.734, 15.814], [9.108, 3.327, 21.92], [1.122, 3.25, 19.711], [2.974, 6.699, 16.067], [7.699, 5.078, 22.403], [1.736, 10.315, 19.413], [9.111, 10.327, 21.919], [1.012, 5.079, 23.924], [4.535, 6.248, 17.53], [8.786, 10.265, 19.698], [1.012, 1.577, 23.93], [6.268, 8.58, 23.928], [6.585, 10.327, 22.111], [5.111, 3.328, 23.501], [3.498, 1.596, 15.974], [2.415, 8.418, 20.17], [6.587, 6.83, 22.116], [5.119, 10.326, 23.501], [1.335, 10.329, 22.115], [3.862, 10.325, 21.92], [2.273, 1.6, 20.318], [9.112, 6.83, 21.917], [6.97, 7.945, 17.493], [2.454, 8.579, 22.403], [2.448, 1.579, 22.404], [3.871, 10.433, 18.841], [8.974, 9.85, 17.716], [1.338, 6.83, 22.109], [1.978, 5.177, 20.252], [10.362, 3.327, 23.503], [6.67, 1.076, 12.386], [7.704, 8.578, 22.404], [1.019, 8.577, 23.926], [0.098, 9.081, 19.76], [4.577, 10.102, 13.556], [4.4, 5.626, 19.688], [0.406, 4.864, 13.453], [0.551, 2.275, 16.048], [5.559, 7.52, 19.591], [5.198, 1.114, 19.931], [7.665, 9.163, 15.978], [2.9, 3.314, 10.147], [9.885, 6.012, 16.534], [2.527, 8.073, 12.444], [6.522, 10.412, 18.923], [2.882, 10.263, 16.089], [1.257, 4.793, 15.238], [9.893, 3.957, 19.131], [3.83, 2.916, 12.671], [1.358, 10.406, 17.392], [4.706, 1.143, 12.338], [9.956, 0.998, 17.029], [0.019, 1.198, 19.15], [8.841, 7.677, 15.404], [5.919, 2.658, 18.621], [1.542, 6.703, 17.729], [8.533, 8.017, 12.456]]}, "structure_after_r2SCAN": {"cell_angstrom": [10.5, 10.5, 29.0], "elements": "Si O Si O O O O O O Si O O Si O O O Si O O O Si O O O Si O O O O O Si O Si Si Si Si Si Si O O O O O Si Si O O O Si O O Si O Si Si O O Si O Si O O O O Si O O O O O Si O O Hf O O O O O O O O Hf Hf O Hf O O Hf O O O O O O O O O Hf Hf Hf Hf Hf Hf Hf O Hf O O O O O Hf Hf Hf Hf O O O Hf O O O Hf O O O Hf O O O O O Hf Hf O O O O Hf O Hf O O O La Sn O O Sn Sn O La O O Sn O O O O Sn Sn O O O O O", "tags": "00101001100001000111111100000101000011100011011011010110011001000110111021122122111211212121211222121211122111121121221122221122221212211212122111111111111111111111111", "positions_angstrom": [[4.132, 8.754, 5.772], [2.688, 8.373, 5.07], [9.36, 9.08, 11.492], [7.721, 10.191, 6.133], [7.052, 5.86, 11.904], [3.812, 10.216, 6.379], [1.936, 1.716, 5.89], [3.799, 0.938, 10.57], [0.036, 9.53, 12.512], [5.612, 3.394, 6.483], [0.353, 2.418, 7.98], [10.269, 0.332, 6.486], [8.254, 7.881, 8.307], [9.71, 3.128, 10.051], [8.756, 3.938, 7.742], [3.432, 5.638, 8.19], [9.342, 2.672, 8.573], [3.912, 7.89, 14.584], [0.715, 6.463, 12.198], [5.25, 3.731, 10.728], [3.532, 7.333, 11.502], [0.718, 3.415, 12.315], [7.214, 4.834, 9.525], [1.287, 6.227, 9.621], [0.407, 1.832, 6.441], [3.043, 1.366, 8.159], [9.001, 9.326, 8.29], [4.945, 4.82, 6.06], [0.233, 7.231, 5.391], [10.205, 8.191, 10.387], [9.237, 6.753, 5.83], [3.431, 7.672, 9.906], [8.638, 3.799, 6.115], [2.546, 6.866, 8.815], [3.883, 5.871, 6.635], [1.753, 7.31, 5.917], [0.164, 6.662, 10.678], [3.767, 4.064, 11.285], [7.224, 2.21, 10.117], [9.83, 2.774, 5.614], [2.514, 5.866, 5.74], [5.71, 3.415, 8.088], [1.196, 1.483, 10.5], [0.034, 2.398, 11.237], [7.04, 8.724, 5.914], [7.911, 2.528, 17.371], [9.223, 1.796, 12.03], [8.46, 1.379, 8.095], [6.345, 3.501, 9.578], [8.422, 10.274, 10.865], [4.424, 7.41, 6.66], [7.801, 5.943, 10.507], [5.634, 8.903, 5.109], [4.868, 8.741, 13.599], [7.839, 1.242, 11.328], [9.16, 6.843, 7.453], [8.917, 5.226, 5.402], [2.672, 1.793, 9.743], [7.728, 7.364, 9.724], [3.354, 1.25, 6.591], [6.888, 8.104, 7.435], [9.398, 5.654, 10.687], [7.098, 3.296, 5.818], [4.581, 2.198, 6.079], [8.854, 0.055, 7.245], [1.167, 7.953, 14.575], [3.497, 5.656, 11.622], [1.863, 7.658, 7.537], [6.079, 5.989, 14.604], [4.901, 7.929, 12.163], [1.334, 8.938, 13.282], [8.114, 7.74, 5.167], [8.631, 2.032, 23.521], [1.991, 3.546, 15.926], [1.806, 3.828, 17.836], [5.822, 2.029, 23.572], [8.632, 5.534, 23.519], [9.161, 7.124, 18.564], [0.892, 3.78, 21.76], [3.388, 9.03, 23.522], [5.637, 3.254, 15.727], [1.81, 10.386, 13.906], [7.214, 7.319, 18.966], [9.926, 10.779, 23.148], [7.844, 0.891, 15.382], [5.398, 5.18, 16.111], [3.382, 2.037, 23.517], [8.884, 5.409, 14.117], [7.26, 2.031, 22.048], [5.493, 10.299, 16.149], [3.424, 7.28, 21.563], [6.973, 5.312, 17.487], [8.638, 9.032, 23.522], [7.443, 2.016, 19.982], [6.839, 5.53, 19.953], [3.38, 5.534, 23.523], [5.821, 5.53, 23.573], [3.417, 3.787, 21.562], [7.527, 6.87, 13.545], [4.676, 7.281, 23.148], [0.511, 7.513, 19.297], [2.011, 5.532, 22.046], [7.56, 3.832, 18.945], [4.764, 9.019, 17.673], [6.225, 1.679, 16.621], [6.142, 3.781, 21.759], [9.929, 7.281, 23.144], [2.944, 8.98, 16.697], [7.515, 9.026, 19.972], [6.424, 8.68, 14.105], [3.368, 5.047, 15.732], [8.668, 3.78, 21.565], [0.695, 3.632, 19.392], [2.534, 7.032, 15.782], [7.259, 5.531, 22.048], [1.299, 10.713, 19.036], [8.671, 10.779, 21.564], [0.573, 5.531, 23.57], [4.21, 6.82, 17.248], [8.413, 10.704, 19.36], [0.572, 2.03, 23.576], [5.829, 9.032, 23.574], [6.146, 10.78, 21.756], [4.672, 3.781, 23.146], [3.107, 1.906, 15.773], [1.984, 8.851, 19.847], [6.147, 7.282, 21.762], [4.679, 10.779, 23.146], [0.896, 10.781, 21.76], [3.422, 10.778, 21.565], [1.914, 1.997, 19.955], [8.672, 7.282, 21.562], [6.638, 8.208, 17.237], [2.015, 9.032, 22.048], [2.008, 2.031, 22.049], [3.463, 10.676, 18.541], [8.623, 10.213, 17.403], [0.898, 7.283, 21.754], [1.547, 5.594, 19.919], [9.922, 3.78, 23.148], [6.594, 1.151, 12.358], [7.264, 9.031, 22.049], [0.579, 9.029, 23.571], [-0.314, 9.518, 19.437], [4.401, 10.303, 13.483], [4.03, 6.02, 19.402], [0.074, 4.988, 13.262], [0.085, 2.796, 15.762], [5.164, 7.924, 19.333], [4.752, 1.279, 19.546], [7.446, 9.396, 15.763], [2.825, 3.4, 10.114], [9.505, 6.034, 16.427], [2.409, 8.287, 12.221], [6.119, 10.753, 18.547], [2.435, 10.595, 15.701], [1.018, 5.22, 15.01], [9.469, 4.35, 18.739], [3.756, 3.095, 12.64], [0.901, 10.831, 17.003], [4.644, 1.338, 12.282], [9.532, 1.417, 16.664], [-0.377, 1.633, 18.836], [8.572, 7.809, 15.318], [5.306, 2.918, 18.531], [1.147, 7.012, 17.468], [8.451, 8.101, 12.339]]}, "run_times": ["melt and quench of 2 cells with the learned potential PET-MAD, 64 runs (167 atoms): 2,199 to 6,487 s each on 4 vCPUs (AMD EPYC, Intel Xeon).", "r²SCAN relaxation, 127 runs (167 atoms): 126 to 1,233 s each on 16 vCPUs (AMD EPYC, Intel Xeon).", "HSE06 single point, 4 runs (167 atoms): 661 to 1,401 s each on 16 vCPUs (AMD EPYC, Intel Xeon)."]}